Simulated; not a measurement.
{"formula": "KHg2SeBr8", "space_group": "P-1", "property": "Bader charges", "method": {"name": "r²SCAN+rVV10, with Bader's analysis of the density", "program": "our DFT code", "known_error": "In our tests on over 100 crystals, our DFT code's and VASP's mean charges of an element differed by 0.01 e in the median, and by about 0.3 e at most, in perchlorates, where our DFT code's match a calculation with all the electrons."}, "notes": ["Sites are numbered by element in the order of the structure's list, and are given only where an element's atoms differ by 0.05 e or more.", "A Bader charge is not an oxidation state: in a salt it's usually smaller, and in an alloy it also counts how the atoms share the space.", "Our own script averages the atoms' charges, and gives any maximum of the density on a bond between two like atoms of a non-metal or metalloid to those atoms.", "The values leave out spin–orbit coupling.", "The remaining notes are on the crystal's structure and ground state.", "Where the moments lie on non-metals, the gap in r²SCAN+rVV10 can be far narrower than a hybrid functional's.", "r²SCAN+rVV10 can choose the wrong magnetic order, or give one to a crystal that really has none."], "caution": "The crystal's structure or ground state is in some doubt; see the notes after the results.", "structure": {"cell": {"a": 6.741, "b": 7.38, "c": 8.603, "alpha": 83.03, "beta": 69.58, "gamma": 88}, "sites": [["K", "1a", 0, 0, 0], ["Hg", "2i", 0.5163, 0.4869, 0.7385], ["Se", "1b", 0, 0, 0.5], ["Br", "2i", 0.2285, 0.8489, 0.6585], ["Br", "2i", 0.2844, 0.9042, 0.2345], ["Br", "2i", 0.2302, 0.3768, 0.5293], ["Br", "2i", 0.2451, 0.3877, 1.0114]], "relaxed_in": "r²SCAN+rVV10", "starting_structure": "a calculated one from the Alexandria database"}, "values": {"mean_charges_e": {"K": 0.85, "Hg": 0.71, "Se": 0.7, "Br": -0.37}, "charges_of_unlike_sites_e": {"Br1": -0.39, "Br2": -0.39, "Br3": -0.32, "Br4": -0.38}, "mean_basin_volumes_Å3": {"K": 22.6, "Hg": 25.4, "Se": 20.6, "Br": 37.6}}, "ground_state": {"method": "r²SCAN+rVV10", "program": "our DFT code", "energy_above_hull_meV_per_atom": 85, "magnetic_order": "antiferromagnetic"}, "notes_on_the_results": {"notes": ["The remaining notes are on the crystal's structure and ground state.", "The crystal's relaxation moved far from the starting structure."]}, "run_times": {"this_property": ["Our DFT code, r²SCAN+rVV10 single point with Bader charges (24 atoms, 60 k-points, spin-polarised): 2.4 min on 16 vCPUs (Intel Xeon)."]}}